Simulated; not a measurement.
{"formula": "HfFeRhAl", "space_group": "F-43m", "property": "dielectric response", "method": {"name": "PBEsol+U (U = 3.5 eV on Fe) perturbation theory, at 0 K, in its magnetic order and averaged over that order's domains", "program": "dft", "known_error": "In our tests of PBEsol on magnetic insulators, nearly all with a U, the electronic permittivity was typically 17% above the measured one (17 crystals, whose mean errors ran from 5 to 40%), and the static one typically 15% off, mostly too high, and at worst by about 43% (19, many measured at room temperature)."}, "notes": ["The values leave out spin–orbit coupling.", "The remaining notes are on the crystal's structure and ground state.", "r²SCAN puts the magnetic metals Cr, Fe and Co too low in energy beside many of their compounds, so one that has been made can seem unstable, most of all where that element is among its competing phases.", "r²SCAN can choose the wrong magnetic order, or give one to a crystal that really has none."], "caution": "Some of these results are doubtful; see the notes after them.", "values": {"static_permittivity": null, "electronic_permittivity": null, "ionic_permittivity": null, "refractive_index": null, "principal_refractive_indices": null, "birefringence": null, "reflectance_below_the_gap": null, "electronic_polarisability_Å3_per_formula_unit": null, "static_permittivity_tensor": null, "electronic_permittivity_tensor": null, "born_charges_e": null, "infrared_active_frequencies_cm-1": null, "permittivity_that_each_adds": null, "other_optical_frequencies_cm-1": null, "highest_polar_longitudinal_frequency_cm-1": null}, "structure": {"cell": {"a": 6.133}, "sites": [["Hf", "4a", 0, 0, 0], ["Fe", "4c", 0.25, 0.25, 0.25], ["Rh", "4d", 0.75, 0.75, 0.75], ["Al", "4b", 0.5, 0.5, 0.5]], "relaxed_in": "r²SCAN", "starting_structure": "a calculated one from the Open Quantum Materials Database"}, "ground_state": {"method": "r²SCAN", "program": "dft", "energy_above_hull_meV_per_atom": 60, "magnetic_order": "antiferromagnetic"}, "notes_on_the_results": {"notes": ["Those differ slightly, which adds to the error of any difference between the runs, and can by itself fail a check.", "In r²SCAN the gap is under 0.3 eV, so the crystal was relaxed again in PBEsol+U, with a U of 3.5 eV on Fe. These results are for that crystal, and the structure that is given is the one from which it began. The new cell is 0.9% larger, and its gap on the k-mesh is 0.10 eV.", "The numbers that follow are only as calculated, and are too unsure to count as results. In PBEsol+U the gap is only 0.06 eV, under our limit of 0.1 eV, below which the response to a field may not be converged.", "The k-mesh may be coarse for the vibrations. It wasn't refined further, since a small error in their forces would change the static permittivity by under 4%.", "Electronic permittivity ε∞, with the ions held: 50.51. Well below the gap and above the vibrations, the mean gives a refractive index of 7.107. The least direct gap is only 0.40 eV in PBEsol+U, whose gaps are usually too narrow, so the electronic permittivity and the figures that grow with it may be too large. In our tests r²SCAN's ε∞ was 7% above measurement in GaAs, but 29% in Cu₂O, whose band edge has d states.", "Born charges in e, as means over directions: Hf +5.25, Fe −3.53, Rh −4.44, Al +2.73.", "Static permittivity, with the ions free and the cell held: 65.3. Of the 14.7 that the ions add to the mean permittivity, 9.92 comes from the vibration at 189 cm⁻¹ (kinetic energy 48% Rh and 46% Hf) and 4.07 from that at 282 cm⁻¹ (91% Al). The polar vibrations' mean frequency, weighted by what each adds and taken over inverse squares, is 207 cm⁻¹.", "Optical vibrations at Γ, without the longitudinal shift, in cm⁻¹: 189* (×3), 225* (×3), 282* (×3). Those marked * are infrared-active. The lowest optical vibration's kinetic energy is 48% Rh and 46% Hf, and the highest one's 91% Al. With the field that a long polar wave brings, the highest frequency in any direction is 295 cm⁻¹, and that vibration's kinetic energy is 85% Al and 10% Fe.", "The remaining notes are on the crystal's structure and ground state.", "Calculated moments can open a gap as narrow as this crystal's in one that is really a metal, as r²SCAN's do in TaSe₂, though a real gap may also be wider."]}, "run_times": {"this_property": ["r²SCAN+U single point, 8 runs (8 atoms, spin-polarised): from 7 s to 34 s (both of those: 108 k-points) on 4 vCPUs (Intel Xeon), summing to 2.1 min.", "r²SCAN+U single point (8 atoms, 864 k-points, spin-polarised): 8 s on 16 vCPUs (AMD EPYC).", "r²SCAN+U search for the lowest filling of the orbitals, 2 runs (8 atoms, 25 k-points, spin-polarised, light settings): 8 to 87 s each on 4 vCPUs (Intel Xeon).", "r²SCAN+U single point (8 atoms, 108 k-points, spin-polarised): 65 s on 4 vCPUs (Intel Xeon).", "r²SCAN+U relaxation (8 atoms, 196 k-points, spin-polarised, 5 steps): 21 s on 16 vCPUs (Intel Xeon).", "PBEsol+U single point, 9 runs (8 atoms, spin-polarised): from 6 s (49 k-points, light settings) to 33 s (108 k-points) on 4 vCPUs (Intel Xeon), summing to 2.1 min.", "PBEsol+U search for the lowest filling of the orbitals, 2 runs (8 atoms, 25 k-points, spin-polarised, light settings): 8 to 10 s each on 4 vCPUs (Intel Xeon).", "PBEsol+U single point, 4 runs (8 atoms, spin-polarised): from 22 s (49 k-points, light settings) to 76 s (108 k-points) on 4 vCPUs (Intel Xeon), summing to 2.5 min.", "PBEsol+U relaxation (8 atoms, 196 k-points, spin-polarised, 4 steps): 14 s on 4 vCPUs (Intel Xeon).", "PBEsol+U single point with band energies, 2 runs (8 atoms, 392 k-points, spin-polarised): 15 s (bands at 11 k-points) and 33 s (bands at 99 k-points) on 4 vCPUs (Intel Xeon).", "PBEsol+U DFPT Γ-point phonons, permittivity and Born charges with their ground state (8 atoms, 392 k-points, further k-points of its own for the field's response, spin-polarised): 2.7 min on 16 vCPUs (Intel Xeon).", "Together these used 94 vCPU-minutes."]}}